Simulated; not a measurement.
{"formula": "LiBa2Fe2N3", "space_group": "C2/c", "property": "magnetocrystalline anisotropy and orbital moments", "method": {"name": "r²SCAN with spin–orbit coupling, by second variation with a local stand-in for r²SCAN's exchange–correlation kernel in the spins' response", "program": "dft", "known_error": "On insulators with first-row d³ or high-spin d⁵ ions in our tests, it missed the measured anisotropy by up to 0.35 meV per magnetic atom."}, "notes": ["Orbital moments are means over a site's atoms, within atomic spheres, in second variation, and positive where parallel to the atom's spin.", "The finest k-mesh has 512 points, with 153 empty bands and a smearing of 0.05 eV.", "The anisotropy is for 0 K, and includes the dipolar energy. We haven't tested the orbital moments against measurements.", "An element's sites are numbered as they come in the structure.", "The remaining notes are on the crystal's structure and ground state.", "r²SCAN can choose the wrong magnetic order, or give one to a crystal that really has none."], "caution": "The crystal's structure or ground state is in some doubt; see the notes after the results.", "structure": {"cell": {"a": 6.877, "b": 11.785, "c": 6.779, "beta": 92.52}, "sites": [["Li", "4e", 0, 0.187, 0.25], ["Ba", "8f", 0.2461, 0.0689, 0.9018], ["Fe", "8f", 0.1347, 0.294, 0.6069], ["N", "4e", 0, 0.5991, 0.25], ["N", "8f", 0.1368, 0.1449, 0.5017]], "relaxed_in": "r²SCAN", "starting_structure": "a calculated one from the Materials Project"}, "values": {"anisotropy_constant_MJ_per_m3": 0.054, "anisotropy_energy_meV_per_magnetic_atom": 0.023, "easy_axis": "[1 0 −0.48]", "hard_axis": "[102]", "direction_is_clear_of_the_known_error": false, "orbital_moments_μB": {"spins along [1 0 −0.48]": {"Fe": 0.035, "N2": -0.002}, "spins along b": {"Fe": 0.036, "N2": 0.002}}}, "ground_state": {"method": "r²SCAN", "program": "dft", "energy_above_hull_meV_per_atom": 0, "magnetic_order": "antiferromagnetic"}, "notes_on_the_results": {"notes": ["In the calculated order, spins are opposed in all of the Fe–Fe pairs at 2.43 Å and in all at 2.74 Å. The real crystal's pattern can be another.", "Spin–orbit coupling is added to the collinear state by second variation. In r²SCAN the spin moments within atomic spheres are Fe ±2.48, N2 ±0.04 μB. Without spin–orbit coupling, and on a rough k-mesh, the gap is about 0.7 eV.", "The easiest direction comes out as [1 0 −0.48]. Spins along b cost 0.0233 meV per magnetic atom more, and along [102], the hardest, 0.2378. The barrier between the first two is K = 0.054 MJ/m³, to within about 0.005 from the k-points and their smearing. K is less than semilocal functionals usually miss by in an insulator, so which direction is easier isn't settled.", "In meV per magnetic atom, the energy along b less that along [1 0 −0.48] is made of +0.064 from spin–orbit coupling in second variation and −0.041 from the dipolar fields of every atom's moment, an anion's too (without a sample's shape). Half the change in each element's spin–orbit energy is Li +0.000, Ba −0.001, Fe +0.071, N −0.003. That splits what two elements cause together equally between them, and would add up to the first part if second order were exact.", "The remaining notes are on the crystal's structure and ground state.", "Without a U, the gap in r²SCAN of a compound with moments on an open d shell can be several times too narrow."]}, "run_times": {"this_property": ["r²SCAN single point with force-theorem magnetic anisotropy, 2 runs (16 atoms, 4×4×4 k-mesh, spin-polarised): 71 s and 3.6 min (8×8×8 k-mesh for the non-self-consistent bands) on 16 vCPUs (AMD EPYC).", "pymatgen, Ewald sums of magnetic dipoles: 1 s on 4 vCPUs (AMD EPYC).", "Together these used 77 vCPU-minutes."]}}